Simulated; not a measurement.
{"material": "A free film of monoclinic (P2₁/c) Hf0.5Zr0.5O2 with (010) faces, 6 layers of cations thick, at its crystal's own lattice, with 1 × (NH3 taken up) on each face of the cell", "series": ["A free film of monoclinic (P2₁/c) Hf0.5Zr0.5O2 with (010) faces, 6 layers of cations thick, at its crystal's own lattice, with both faces ended alike. What changes is the ending.", "A free film of Hf0.5Zr0.5O2 with faces that come from the fluorite cube's {100}, 6 layers of cations thick, at its crystal's own lattice, with 1 × (NH3 taken up) on each face of the cell. What changes is the phase and its face.", "A free film of a compound in the phase monoclinic (P2₁/c) with (010) faces, 6 layers of cations thick, at its crystal's own lattice, with 1 × (NH3 taken up) on each face of the cell. What changes is the compound.", "A free film of monoclinic (P2₁/c) Hf0.5Zr0.5O2 with (010) faces, 6 layers of cations thick, at its crystal's own lattice, with n × (NH3 taken up) on each face of the cell. What changes is the number n."], "method": "Plane-wave PAW DFT in VASP 6.6.1, with static nuclei and a 600 eV cutoff, on a neutral periodic film of Zr6Hf6O24H6N2 with 14 Å of vacuum and a dipole correction. It was cut from the crystal's r²SCAN+rVV10 structure (indexed on a cell of 5.107, 5.209 and 5.268 Å at 90.0°, 99.2° and 90.0°), with a face of 5.107 × 5.268 Å at 80.8°. Hf and Zr fill alternate planes, which cross the film. Energies are on a 2×2 k-mesh that is shifted off Γ. Levels are on a 2×2 one with Γ, which can miss a band's edge, and so are HSE06's energies, as differences from r²SCAN+rVV10's. One-shot HSE06 is HSE06's energy and levels on r²SCAN+rVV10's orbitals, without self-consistency. There is no vibrational energy, substrate or electrode. The learned potential PET-MAD, with an electrostatic term of ours, relaxed 1016 arrangements of a face on 1 cut of the crystal, with the inside held, and then 34 whole films. It also relaxed 1 start made from the forms that like films take at another thickness or strain, in a smaller cell or in a like compound, or from its own with Hf and Zr exchanged. This film comes from such a start. With steps from PET-MAD, r²SCAN+rVV10 relaxed 5 structures, and this is the lowest that keeps the phase. The others ended +0.19, +0.35, +0.46 and +0.47 eV from it. No larger cell was searched, and no other phase unless this film or a like one fell into it. Every atom was free, with no symmetry. The other functionals' values are single points on that structure and on its crystal's. By our own marks, a film keeps its phase if at most a twentieth of its middle layers' bonds break, as few are new, and as vectors they lie within 0.42 Å of the crystal's on average. A bond that moves by over 1.2 Å counts as broken.", "known_errors": ["r²SCAN+rVV10's adsorption energies of water, with no vibrations, against 10 heats measured on oxides' powders: 39% off on average (our mark is 25%), and 10 are too large in size; the changes between them are 59% off (mark 50%), and 26 of 33 go the right way. This missed our marks.", "r²SCAN+rVV10's adsorption energies of water and ammonia, with no vibrations, against 6 from thermal desorption off single faces of TiO2 and MgO: 24% off on average (our mark is 25%), and 5 are too large in size; the changes between them are 40% off (mark 50%), and 6 of 6 go the right way. This met our marks.", "r²SCAN+rVV10's surface energies with water, against 7 measured on powders: 62% off on average (our mark is 25%), and 0 are too large in size; the changes between them are 92% off (mark 50%), and 13 of 17 go the right way. This missed our marks.", "The crystals' ionisation energies in HSE06, one-shot or self-consistent, against 9 from photoemission on oxides and GaN: 7% off on average (our mark is 10%), and 3 are too large in size; the changes between them are 71% off (mark 50%), and 24 of 27 go the right way. This missed our marks.", "A search with twice the effort, from another seed, found a lower form, by over 0.02 J/m², in 3 of 34 films with an ending or moved ions that keep their phase. The largest gain was 0.09 J/m², or 8% of their mean surface energy.", "The records give the forms so found, but a film with no such start may have missed as much.", "With hydrogen on the faces, the levels depend on which of several nearly tied arrangements is lowest. In 33 of our first 94 watered films with several forms, those within 0.1 eV of each other differed by over 0.5 eV in the vacuum's step, and by up to 1.9 eV, or 30% of an ionisation energy.", "In PBEsol, Quantum ESPRESSO's energies for each area differ from VASP's by 1.1% on average, in 82 of our bare films.", "On average over the 306 of our bare Hf0.5Zr0.5O2 films that had both, one-shot HSE06 differs from self-consistent HSE06 by 0.2% in the energy for each area, +0.05 eV (+0.6%) in the ionisation energy and +0.13 eV (+2.4%) in the gap."], "thickness_at_the_crystal's_density_nm": 1.56, "r²SCAN+rVV10_phase": "Of the 42 bonds that its middle has as cut, it has broken 2, and it has made 0 new. As vectors they lie 0.28 Å from the crystal's. The coordination there is 6.6. So it keeps its phase.", "energies": {"about": "The film's energy over that of its crystal and the gases, for the area of its two faces, so it's their mean. The cell takes up 2 NH3, as free molecules at 0 K.", "surface_energy_J_per_m2": {"r²SCAN+rVV10": 1.051, "r²SCAN": 0.936, "PBEsol": 0.84, "LDA": 0.843, "one-shot HSE06": 0.932, "HSE06": 0.928, "spread_as_percent_of_the_main_value": 20}, "the_compound's_usual_phase": "monoclinic (P2₁/c)", "the_film's_energy_over_that_phase's_crystal_and_the_gases_meV_per_cation": {"r²SCAN+rVV10": 290.4, "r²SCAN": 258.6, "PBEsol": 232.2, "LDA": 233.0, "one-shot HSE06": 257.6, "HSE06": 256.3}, "coverage": "3.76 × (NH3 taken up) per nm²", "energy_of_the_change_from_the_bare_film_eV": {"for": "each (NH3 taken up)", "r²SCAN+rVV10": -1.056, "r²SCAN": -0.876, "PBEsol": -0.921, "LDA": -1.333, "one-shot HSE06": -0.702, "HSE06": -0.708, "methods_agree_on_the_sign": "yes"}}, "r²SCAN+rVV10_stress": {"about": "The film's stress beyond its crystal's, as the mean of its two faces. It's positive where a face would shrink, and x is along the cell's first axis.", "surface_stress_N_per_m": {"xx": -0.23, "yy": 3.9, "xy": 0.84}}, "levels_eV": {"the_top's_vacuum_over_the_bottom's": {"r²SCAN+rVV10": -0.06, "r²SCAN": -0.06, "PBEsol": -0.06, "LDA": -0.06, "HSE06": -0.07}, "about_the_edges": "Against the vacuum beside each face. The film's own edges are its last filled and first empty levels, wherever in the film they lie. The crystal's edges are those of the bulk, placed by the mean potential at the middle layers' cations, so they leave out surface states and confinement.", "the_film's_own_edges": {"r²SCAN+rVV10": {"top": {"ionisation_energy": 5.8, "electron_affinity": 1.66}, "bottom": {"ionisation_energy": 5.86, "electron_affinity": 1.72}, "gap": 4.13}, "one-shot HSE06": {"top": {"ionisation_energy": 6.54, "electron_affinity": 1.2}, "bottom": {"ionisation_energy": 6.6, "electron_affinity": 1.26}, "gap": 5.35}, "HSE06": {"top": {"ionisation_energy": 6.52, "electron_affinity": 1.26}, "bottom": {"ionisation_energy": 6.59, "electron_affinity": 1.33}, "gap": 5.26}}, "the_crystal's_edges": {"r²SCAN+rVV10": {"top": {"ionisation_energy": 5.7, "electron_affinity": 1.43}, "bottom": {"ionisation_energy": 5.76, "electron_affinity": 1.49}, "gap": 4.27}, "one-shot HSE06": {"top": {"ionisation_energy": 6.43, "electron_affinity": 0.98}, "bottom": {"ionisation_energy": 6.49, "electron_affinity": 1.05}, "gap": 5.45}, "HSE06": {"top": {"ionisation_energy": 6.4, "electron_affinity": 1.05}, "bottom": {"ionisation_energy": 6.47, "electron_affinity": 1.12}, "gap": 5.35}}, "change_in_the_crystal's_ionisation_energy_from_the_bare_film_as_the_faces'_mean": {"r²SCAN+rVV10": -2.43, "one-shot HSE06": -2.43, "HSE06": -2.47, "methods_agree_on_the_sign": "yes"}}, "r²SCAN+rVV10_structure": {"about": "Coordinations are Hoppe's effective ones, with their weighted bond lengths. An anion's charge is Bader's, with its hydrogens'. A face's anions are those down to 1.2 Å under its outer layer of cations.", "space_group_within_0.05_A": "P1", "its_cut_leaves_two_like_faces": true, "the_crystal": {"coordination": 6.7, "bond_A": 2.134, "bader_charge_e": 2.66, "anions": ["4 O on 3 cations at 2.09 Å, -1.31 e", "4 O on 4 cations at 2.20 Å, -1.36 e"]}, "layers_of_cations_from_the_top": {"coordination": [5.8, 6.5, 6.6, 6.6, 6.5, 5.8], "bond_A": [2.118, 2.139, 2.127, 2.129, 2.138, 2.115], "bader_charge_e": [2.62, 2.65, 2.66, 2.66, 2.65, 2.62]}, "spacings_between_them_A": [2.399, 2.649, 2.587, 2.653, 2.399], "their_changes_from_the_crystal's_percent": [-7.9, 1.7, -0.7, 1.9, -7.9], "each_face's_anions_and_any_foreign_ones_inside": {"top": ["1 NH3 on 1 cation at 2.36 Å, +0.07 e", "2 O on 2 cations at 2.01 Å, -1.28 e", "2 O on 4 cations at 2.22 Å, -1.37 e"], "bottom": ["1 NH3 on 1 cation at 2.39 Å, +0.07 e", "2 O on 2 cations at 2.01 Å, -1.28 e", "2 O on 4 cations at 2.22 Å, -1.37 e"]}, "cell_A": [[5.107, 0.0, 0.0], [0.842, 5.201, 0.0], [0.0, 0.0, 32.2]], "fractional_positions": {"H": "0.3522 0.8409 0.7827; 0.3852 0.1217 0.7620; 0.6380 0.8835 0.7615; 0.6434 0.3843 0.2390; 0.3925 0.6238 0.2389; 0.3573 0.3460 0.2173", "N": "0.4365 0.9272 0.7592; 0.4420 0.4289 0.2412", "O": "0.4638 0.4545 0.7308; 0.9536 0.9699 0.7301; 0.9952 0.5070 0.6740; 0.4961 0.9972 0.6704; 0.5016 0.5059 0.6512; 0.9973 0.0157 0.6489; 0.0943 0.6161 0.5946; 0.5397 0.0218 0.5877; 0.6048 0.5383 0.5738; 0.0641 0.1451 0.5702; 0.9367 0.8478 0.5148; 0.4448 0.0311 0.5036; 0.4444 0.5359 0.4989; 0.9325 0.3512 0.4869; 0.0574 0.6428 0.4307; 0.6148 0.0433 0.4300; 0.5383 0.5289 0.4144; 0.1052 0.1071 0.4067; 0.9988 0.5117 0.3529; 0.5109 0.9919 0.3518; 0.4964 0.4957 0.3317; 0.0026 0.9929 0.3279; 0.9560 0.4680 0.2718; 0.4781 0.9514 0.2712", "Hf": "0.2577 0.7566 0.6997; 0.7480 0.7410 0.6244; 0.2846 0.7991 0.5480; 0.7285 0.7291 0.4677; 0.2437 0.7546 0.3785; 0.7482 0.7397 0.3071", "Zr": "0.7447 0.2467 0.6964; 0.2431 0.2619 0.6227; 0.7276 0.2302 0.5346; 0.2842 0.3000 0.4542; 0.7523 0.2364 0.3786; 0.2611 0.2510 0.3010"}}, "run_times": ["a crystal's r²SCAN+rVV10 relaxation in VASP, with steps from PET-MAD, 5 runs (12 to 24 atoms): 246 to 776 s each on 16 vCPUs (AMD EPYC, Intel Xeon).", "a search of the faces with the learned potential PET-MAD, 5 runs (36 to 44 atoms): 128 to 451 s each on 16 vCPUs (AMD EPYC, Intel Xeon).", "a film's r²SCAN+rVV10 relaxation in VASP, with steps from PET-MAD, 6 runs (36 to 44 atoms): 494 to 686 s each on 16 vCPUs (AMD EPYC, Intel Xeon).", "relaxations with the learned potential PET-MAD, 4 runs (36 to 44 atoms): 21 to 30 s each on 8 vCPUs (AMD EPYC, Intel Xeon).", "a film's single points in VASP, in r²SCAN+rVV10, r²SCAN, PBEsol and the LDA, with Bader's charges by critic2, 2 runs (36 to 44 atoms): 602 to 613 s each on 16 vCPUs (Intel Xeon).", "a film's one-shot HSE06 single point in VASP, after one in r²SCAN+rVV10, 2 runs (36 to 44 atoms): 365 to 499 s each on 16 vCPUs (AMD EPYC, Intel Xeon).", "a film's HSE06 single point in VASP, after one in r²SCAN+rVV10, 2 runs (36 to 44 atoms): 1,974 to 3,904 s each on 32 vCPUs (AMD EPYC).", "a crystal's single points in VASP, in r²SCAN+rVV10, r²SCAN, PBEsol and the LDA, with Bader's charges by critic2 (12 atoms): 145 s on 8 vCPUs (Intel Xeon).", "a crystal's one-shot HSE06 single point in VASP, after one in r²SCAN+rVV10, 2 runs (12 atoms): 94 to 210 s each on 8 vCPUs (AMD EPYC, Intel Xeon).", "a crystal's HSE06 single point in VASP, after one in r²SCAN+rVV10 (12 atoms): 1,157 s on 16 vCPUs (AMD EPYC).", "a crystal's single points in VASP, in r²SCAN+rVV10, r²SCAN, PBEsol and the LDA, with Bader's charges by critic2 (12 atoms): 322 s on 16 vCPUs (AMD EPYC).", "a crystal's HSE06 single point in VASP, after one in r²SCAN+rVV10 (12 atoms): 929 s on 32 vCPUs (AMD EPYC).", "a molecule's r²SCAN+rVV10 relaxation in VASP, and its single points in the other functionals (4 atoms): 344 s on 16 vCPUs (Intel Xeon)."]}